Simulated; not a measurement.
{"material": "AlN with Zn on 6.25% of the cation sites and compensating vacancies on 2.08% of the N sites, stress-free", "series": ["AlN with 3 X on cation sites and 1 anion vacancy, in a cell of 48 formula units, stress-free: the element X changes", "Wurtzites with 3 Zn on cation sites and 1 anion vacancy, in a cell of 48 formula units, stress-free: the host changes", "AlN with 3n Zn on cation sites and n anion vacancies, in a cell of 48 formula units, stress-free: the number n changes"], "method": "Plane-wave PAW DFT in our DFT code, with static nuclei, in a neutral periodic cell of 48 formula units, Al45Zn3N47. Structures were searched with the learned potential PET-MAD, which also proposed the steps, and relaxed on r²SCAN+rVV10's forces at the k-point (¼, ¼, ¼). Values in r²SCAN, PBEsol and LDA are each relaxed again in that functional, on its own lattice, and HSE06's are single points on the r²SCAN+rVV10 structures. Energies, gaps and charges are taken on four k-points that include Γ, after a search for lower electronic states, which also tries spin in the main method, and in the others if the gap is narrow. A gap is between the last filled and the first empty level there, a defect's included. The smooth cutoff is centred at 570 eV, or 510 eV in HSE06. The cell's size and c/a are free, and it keeps its hexagonal or cubic shape. The cations are in one fixed quasi-random arrangement. Coordinations are Hoppe's effective ones, with their weighted bond lengths. PET-MAD tried each compensating vacancy or guest anion on each site in turn, separately in each stress-free phase. The layered structure is the wurtzite's own cell, relaxed with each column's mean buckling held at zero, so it needn't be a minimum. Rock salt and zinc blende have a quasi-random arrangement of their own. Two cells' levels are lined up by the mean electrostatic potential at their N atoms. There is no vibrational, surface or interface energy.", "known_errors": ["The checks against measurements give mean differences, for r²SCAN+rVV10 unless another method is named. Our marks were set beforehand. A value's is in brackets, and changes between compositions or stresses have to be within 50% of their size, with 80% going the right way.", "The lattice constant a, against AlScN and GaScN films: 0.8% off on 13 values (mark 1%); the changes are 31% off; 9 of 9 go the right way. This met our marks.", "The ratio c/a, against AlScN, AlBN, GaScN and ZnMgO films: 0.9% off on 20 values (mark 1.5%); the changes are 33% off; 12 of 12 go the right way. This met our marks.", "The HSE06 gap, against AlScN, AlBN, AlYN and ZnMgO films: 12% off on 13 values (mark 10%); the changes are 39% off; 7 of 8 go the right way. This missed our marks.", "The dopant's share past which rock salt is lower than wurtzite, against where it first appears in films: 33% off on 4 values (mark 25%). This missed our marks. It's 49% against 35 to 40% in AlScN, 37% against 58% in ZnMgO, and 19% against 30% in AlCrN.", "Other dopants weren't checked, nor the effects of vacancies or strain.", "VASP's r²SCAN+rVV10 differs by 1% on 7 energies (of 339 meV per formula unit on average).", "In undoped crystals, on 33 energies (of 350 meV per formula unit on average), the differences from the RPA are 3% for r²SCAN+rVV10, 5% for r²SCAN, 9% for PBEsol, 6% for LDA and 4% for HSE06.", "A doped cell's stress-free phases are searched twice, the second time harder. So a lower form may remain.", "Another quasi-random arrangement of the dopants changed 36 energies between phases by 5% on average, and 27 meV per formula unit at most."], "energy_over_the_wurtzite_phase_meV_per_formula_unit": {"layered hexagonal (held flat)": {"r²SCAN+rVV10": 186.6, "r²SCAN": 197.1, "PBEsol": 158.5, "LDA": 155.4, "HSE06": 186.9, "methods_agree_on_the_sign": "yes"}, "rock salt": {"r²SCAN+rVV10": 285.5, "r²SCAN": 327.6, "PBEsol": 201.1, "LDA": 187.6, "HSE06": 282.6, "methods_agree_on_the_sign": "yes"}, "zinc blende": {"r²SCAN+rVV10": 28.2, "r²SCAN": 28.7, "PBEsol": 25.2, "LDA": 25.6, "HSE06": 33.4, "methods_agree_on_the_sign": "yes"}}, "lowest_of_these": {"r²SCAN+rVV10": "wurtzite", "r²SCAN": "wurtzite", "PBEsol": "wurtzite", "LDA": "wurtzite", "HSE06": "wurtzite"}, "changes": {"from": "AlN, stress-free", "the layered hexagonal (held flat) phase's energy over the wurtzite phase's, in meV per formula unit": {"r²SCAN+rVV10": -30.8, "r²SCAN": -30.3, "PBEsol": -26.2, "LDA": -25.8, "HSE06": -29.0, "methods_agree_on_the_sign": "yes"}, "the rock salt phase's energy over the wurtzite phase's, in meV per formula unit": {"r²SCAN+rVV10": -15.4, "r²SCAN": -14.6, "PBEsol": -7.6, "LDA": -6.4, "HSE06": -7.8, "methods_agree_on_the_sign": "yes"}, "the zinc blende phase's energy over the wurtzite phase's, in meV per formula unit": {"r²SCAN+rVV10": -19.7, "r²SCAN": -19.6, "PBEsol": -19.3, "LDA": -19.5, "HSE06": -18.9, "methods_agree_on_the_sign": "yes"}, "the wurtzite phase's gap, in eV": {"r²SCAN+rVV10": -3.17, "r²SCAN": -3.08, "PBEsol": -2.67, "LDA": -2.97, "HSE06": -3.11, "methods_agree_on_the_sign": "yes"}, "the wurtzite phase's last filled and first empty levels, in eV": {"HSE06": [0.43, -2.68]}}, "phases": {"wurtzite": {"search": "PET-MAD relaxed 91 starts, of which 91 kept this phase, and r²SCAN+rVV10 refined 12.", "r²SCAN+rVV10": {"a_A": 3.121, "c_A": 4.993, "c_over_a": 1.6, "mean_u": 0.3844, "least_and_most_buckling_of_a_column_A": [0.11, 0.64], "volume_per_cation_site_A3": 21.07, "by_element": {"Al": {"coordination": 3.9, "bond_A": 1.886, "bader_charge_e": 2.5}, "Zn": {"coordination": 3.6, "bond_A": 1.994, "bader_charge_e": 1.05}, "N": {"coordination": 4.0, "bond_A": 1.89, "bader_charge_e": -2.46}}}, "r²SCAN": {"a_A": 3.125, "c_A": 5.001}, "PBEsol": {"a_A": 3.13, "c_A": 5.003}, "LDA": {"a_A": 3.105, "c_A": 4.964}, "gap_eV": {"r²SCAN+rVV10": 1.72, "r²SCAN": 1.82, "PBEsol": 1.44, "LDA": 1.45, "HSE06": 2.52}, "lowest_sites_found": [{"what": "anion vacancy", "bonded_sites": ["Al", "Al", "Al", "Zn"], "nearest_dopant_A": 1.9}]}, "layered hexagonal (held flat)": {"r²SCAN+rVV10": {"a_A": 3.306, "c_A": 4.154, "c_over_a": 1.256, "mean_u": 0.5, "least_and_most_buckling_of_a_column_A": [0.0, 0.0], "volume_per_cation_site_A3": 19.66, "by_element": {"Al": {"coordination": 4.6, "bond_A": 1.941, "bader_charge_e": 2.52}, "Zn": {"coordination": 4.2, "bond_A": 2.036, "bader_charge_e": 1.12}, "N": {"coordination": 4.6, "bond_A": 1.945, "bader_charge_e": -2.49}}}, "r²SCAN": {"a_A": 3.31, "c_A": 4.16}, "PBEsol": {"a_A": 3.316, "c_A": 4.164}, "LDA": {"a_A": 3.29, "c_A": 4.124}, "gap_eV": {"r²SCAN+rVV10": 1.51, "r²SCAN": 1.58, "PBEsol": 1.15, "LDA": 1.18, "HSE06": 2.18}, "last_filled_and_first_empty_levels'_shifts_from_the_wurtzite_phase_eV": {"HSE06": [0.78, 0.43]}}, "rock salt": {"search": "PET-MAD relaxed 91 starts, of which 91 kept this phase, and r²SCAN+rVV10 refined 6.", "r²SCAN+rVV10": {"a_A": 4.054, "volume_per_cation_site_A3": 16.66, "by_element": {"Al": {"coordination": 5.9, "bond_A": 2.018, "bader_charge_e": 2.54}, "Zn": {"coordination": 5.3, "bond_A": 2.091, "bader_charge_e": 1.14}, "N": {"coordination": 5.9, "bond_A": 2.021, "bader_charge_e": -2.5}}}, "r²SCAN": {"a_A": 4.059}, "PBEsol": {"a_A": 4.064}, "LDA": {"a_A": 4.03}, "gap_eV": {"r²SCAN+rVV10": 1.19, "r²SCAN": 1.25, "PBEsol": 0.82, "LDA": 0.86, "HSE06": 1.81}, "last_filled_and_first_empty_levels'_shifts_from_the_wurtzite_phase_eV": {"HSE06": [0.53, -0.18]}, "lowest_sites_found": [{"what": "anion vacancy", "bonded_sites": ["Al", "Al", "Al", "Al", "Zn", "Zn"], "nearest_dopant_A": 2.0}]}, "zinc blende": {"search": "PET-MAD relaxed 91 starts, of which 91 kept this phase, and r²SCAN+rVV10 refined 2.", "r²SCAN+rVV10": {"a_A": 4.386, "volume_per_cation_site_A3": 21.09, "by_element": {"Al": {"coordination": 3.9, "bond_A": 1.887, "bader_charge_e": 2.49}, "Zn": {"coordination": 3.3, "bond_A": 1.966, "bader_charge_e": 1.0}, "N": {"coordination": 4.0, "bond_A": 1.891, "bader_charge_e": -2.45}}}, "r²SCAN": {"a_A": 4.391}, "PBEsol": {"a_A": 4.396}, "LDA": {"a_A": 4.361}, "gap_eV": {"r²SCAN+rVV10": 1.37, "r²SCAN": 1.45, "PBEsol": 1.09, "LDA": 1.09, "HSE06": 2.11}, "last_filled_and_first_empty_levels'_shifts_from_the_wurtzite_phase_eV": {"HSE06": [0.06, -0.35]}, "lowest_sites_found": [{"what": "anion vacancy", "bonded_sites": ["Al", "Al", "Zn", "Zn"], "nearest_dopant_A": 1.9}]}}, "r²SCAN+rVV10_structure_of_the_wurtzite_phase": {"cell_A": [[9.364, 0.0, 0.0], [0.0, 10.813, 0.0], [0.0, 0.0, 9.986]], "fractional_positions": {"Al": "0.0002 0.0000 0.9997; 0.1672 0.2509 0.9996; 0.0032 0.1630 0.2506; 0.1650 0.4169 0.2505; 0.0015 0.9989 0.4999; 0.1679 0.2507 0.5010; 0.0027 0.1659 0.7506; 0.1682 0.4176 0.7515; 0.9996 0.5013 0.9983; 0.1666 0.7500 0.0004; 0.9999 0.6693 0.2518; 0.1662 0.9150 0.2500; 0.0025 0.5029 0.5037; 0.1664 0.7522 0.5004; 0.0016 0.6681 0.7504; 0.1668 0.9172 0.7513; 0.3333 0.0000 0.9974; 0.5012 0.2505 0.0010; 0.3295 0.1624 0.2509; 0.4666 0.3992 0.2640; 0.4996 0.2450 0.5031; 0.3334 0.1648 0.7517; 0.3345 0.5019 0.0010; 0.4997 0.7503 0.9989; 0.3326 0.6692 0.2517; 0.4982 0.9175 0.2496; 0.3301 0.5037 0.5026; 0.4982 0.7518 0.5020; 0.3318 0.6687 0.7502; 0.4988 0.9190 0.7514; 0.6672 0.9997 0.9999; 0.8331 0.2500 0.9987; 0.6662 0.1639 0.2523; 0.8646 0.4003 0.2659; 0.6663 0.9973 0.5002; 0.8328 0.2446 0.5032; 0.6661 0.1643 0.7508; 0.8429 0.4123 0.7465; 0.6655 0.5013 0.9255; 0.8341 0.7510 0.9994; 0.8351 0.9185 0.2501; 0.6665 0.5001 0.5120; 0.8362 0.7518 0.5019; 0.6684 0.6774 0.7425; 0.8354 0.9192 0.7504", "Zn": "0.3332 0.9997 0.5025; 0.4878 0.4101 0.7474; 0.6656 0.6949 0.2654", "N": "0.0004 0.0011 0.1893; 0.1650 0.2516 0.1904; 0.0001 0.1676 0.4404; 0.1643 0.4181 0.4395; 0.0011 0.0015 0.6909; 0.1671 0.2514 0.6921; 0.0003 0.1676 0.9415; 0.1671 0.4181 0.9430; 0.9975 0.5007 0.1908; 0.1660 0.7479 0.1901; 0.9996 0.6655 0.4416; 0.1568 0.9120 0.4360; 0.0021 0.5005 0.6915; 0.1657 0.7517 0.6912; 0.0000 0.6662 0.9405; 0.1651 0.9160 0.9427; 0.3316 0.9997 0.1888; 0.5005 0.2474 0.1924; 0.3327 0.1786 0.4354; 0.5026 0.4181 0.4437; 0.3318 0.9996 0.7051; 0.5005 0.2379 0.6886; 0.3339 0.1690 0.9438; 0.5016 0.4181 0.9588; 0.3304 0.5006 0.1937; 0.4905 0.7525 0.1856; 0.3330 0.6677 0.4408; 0.5102 0.9112 0.4358; 0.3224 0.5067 0.6877; 0.4977 0.7526 0.6918; 0.3330 0.6666 0.9406; 0.5016 0.9172 0.9421; 0.6675 0.0003 0.1899; 0.8326 0.2499 0.1912; 0.6676 0.1655 0.4409; 0.8321 0.4157 0.4456; 0.6682 0.9986 0.6913; 0.8345 0.2477 0.6915; 0.6674 0.1673 0.9421; 0.8362 0.4155 0.9390; 0.8422 0.7540 0.1872; 0.6680 0.6635 0.4587; 0.8341 0.9171 0.4404; 0.6770 0.5040 0.7074; 0.8382 0.7540 0.6912; 0.6676 0.6710 0.9358; 0.8340 0.9179 0.9404"}}, "run_times": ["one phase's search with PET-MAD, and its r²SCAN+rVV10 relaxations in our DFT code, 6 runs (95 atoms): 227 to 707 s each on 8 vCPUs (AMD EPYC, Intel Xeon).", "one route's r²SCAN+rVV10 relaxations and elastic bands in our DFT code, with starts and steps from PET-MAD (95 atoms): 574 s on 8 vCPUs (AMD EPYC).", "r²SCAN+rVV10 single points in our DFT code, with a search for lower electronic states and Bader charges (95 atoms): 497 s on 8 vCPUs (Intel Xeon).", "the phases, bands and saddle relaxed again in r²SCAN, in our DFT code, with steps from PET-MAD (95 atoms): 691 s on 8 vCPUs (Intel Xeon).", "r²SCAN single points in our DFT code, with a search for lower electronic states (95 atoms): 181 s on 8 vCPUs (Intel Xeon).", "the phases, bands and saddle relaxed again in PBEsol, in our DFT code, with steps from PET-MAD (95 atoms): 473 s on 8 vCPUs (Intel Xeon).", "PBEsol single points in our DFT code, with a search for lower electronic states (95 atoms): 112 s on 8 vCPUs (Intel Xeon).", "the phases, bands and saddle relaxed again in LDA, in our DFT code, with steps from PET-MAD (95 atoms): 355 s on 8 vCPUs (Intel Xeon).", "LDA single points in our DFT code, with a search for lower electronic states (95 atoms): 199 s on 8 vCPUs (Intel Xeon).", "HSE06 single points in our DFT code, with a search for lower electronic states (95 atoms): 2,372 s on 16 vCPUs (Intel Xeon)."]}